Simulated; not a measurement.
{"formula": "SrSe", "space_group": "Fm-3m", "property": "dielectric response", "method": {"name": "r²SCAN perturbation theory for the field, and r²SCAN+rVV10 finite displacements for the vibrations, at 0 K", "program": "dft", "known_error": "In our tests against measurements, in r²SCAN, electronic permittivities of main-group and closed-shell compounds were typically 4% too high (65 crystals), and static ones under 20 were 4% off (85, mostly measured at room temperature)."}, "notes": ["The indices and the reflectance, at normal incidence, hold well below the gap and above the vibrations, and the polarisability is by Clausius and Mossotti's relation.", "The listed frequencies are harmonic, at Γ and transverse, with each degenerate set given once. Stability away from Γ wasn't calculated.", "The remaining notes are on the crystal's structure and ground state.", "The gap in r²SCAN+rVV10 is typically 20 to 30% too narrow, by our tests."], "structure": {"cell": {"a": 6.242}, "sites": [["Sr", "4a", 0, 0, 0], ["Se", "4b", 0.5, 0.5, 0.5]], "relaxed_in": "r²SCAN+rVV10", "starting_structure": "a measured one from the Crystallography Open Database"}, "values": {"static_permittivity": 10.2, "electronic_permittivity": 4.72, "ionic_permittivity": 5.45, "refractive_index": 2.17, "principal_refractive_indices": [2.172, 2.172, 2.172], "birefringence": 0.0, "reflectance_below_the_gap": 0.136, "electronic_polarisability_Å3_per_formula_unit": 8.03, "static_permittivity_tensor": [[10.2, 0, 0], [0, 10.2, 0], [0, 0, 10.2]], "electronic_permittivity_tensor": [[4.72, 0, 0], [0, 4.72, 0], [0, 0, 4.72]], "born_charges_e": [{"site": "Sr", "mean": 2.35}, {"site": "Se", "mean": -2.35}], "infrared_active_frequencies_cm-1": [140], "permittivity_that_each_adds": [5.45], "other_optical_frequencies_cm-1": [], "highest_polar_longitudinal_frequency_cm-1": 206}, "measured": ["The measured static permittivity is 8.5, from infrared reflection spectra, on a single crystal (quoted by Petousis et al., Scientific Data, 2017).", "A static permittivity can change greatly with temperature where a phonon is soft.", "Measured: electronic permittivity 4.9 (rock-salt).", "Measured: electronic permittivity 4.24.", "Measured: refractive index 2.22 (at 589 nm).", "Measured: zone-centre LO phonon 201 cm⁻¹.", "Measured: zone-centre TO phonon 141 cm⁻¹."], "ground_state": {"method": "r²SCAN+rVV10", "program": "dft", "energy_above_hull_meV_per_atom": 0, "magnetic_order": "none"}, "notes_on_the_results": {"notes": ["The ions' part of the static permittivity comes from the vibration at 140 cm⁻¹, whose kinetic energy is 53% Se and 47% Sr.", "The structure's symmetry forbids piezoelectricity."]}, "run_times": {"this_property": ["r²SCAN+rVV10 finite-difference Γ-point phonons with their ground state (2 atoms, 5×5×5 k-mesh): 11 s on 4 vCPUs (Intel Xeon).", "r²SCAN DFPT permittivity and Born charges with their ground state (2 atoms, 5×5×5 k-mesh, 6×6×6 k-mesh for the field's response in a reduced basis): 19 s on 4 vCPUs (Intel Xeon).", "Together these used 2.0 vCPU-minutes."]}}